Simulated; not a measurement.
{"formula": "Li3YI6", "space_group": "C2", "property": "effective masses", "method": {"name": "r²SCAN+rVV10 without spin–orbit coupling or phonons, as the bare bands' conductivity masses, averaged over each edge's carriers at 300 K", "program": "The DFT code and BoltzTraP2 26.3.1", "known_error": "In our tests against HSE06 with spin–orbit coupling, r²SCAN's mean masses were 8% off for the electrons of 12 semiconductors and 13% off for the holes of nine, which were mostly too light."}, "notes": ["A carrier's mass is the harmonic mean over directions.", "The distance to the next band is the least at one k-point, among the states within 0.1 eV of the edge.", "Spin–orbit coupling on its heavy atoms can change the masses markedly.", "Coordinates of k are in the reciprocal axes of the conventional cell.", "The remaining notes are on the crystal's structure and ground state.", "The gap of a halide in r²SCAN+rVV10 is typically 25 to 35% too narrow, by our tests.", "With spin–orbit coupling a gap in r²SCAN+rVV10 is usually too narrow, so it needn't be nearer the real one than the gap without."], "values": {"electron_mass_mₑ": 1.2, "electron_masses_by_direction_mₑ": {"at 10° from the normal to the bc plane": 1.1, "along b": 1.2, "at 10° from c": 1.4}, "electron_density_of_states_mass_mₑ": 2.7, "effective_density_of_conduction_states_at_300_K_per_cm3": 1.1e+20, "conduction_bottom_at": "zone-boundary point k = (0, 1, 0)", "distance_to_the_next_conduction_band_eV": 0.07, "hole_mass_mₑ": 1.5, "hole_masses_by_direction_mₑ": {"at 3° from [101]": 1.2, "at 3° from [10−1]": 1.5, "along b": 1.8}, "hole_density_of_states_mass_mₑ": 3.6, "effective_density_of_valence_states_at_300_K_per_cm3": 1.7e+20, "valence_top_at": "Γ", "distance_to_the_next_valence_band_eV": 0.0}, "structure": {"cell": {"a": 7.382, "b": 12.784, "c": 7.378, "beta": 109.32}, "sites": [["Li", "2a", 0, 0, 0], ["Li", "2a", 0, 0.3427, 0], ["Li", "2b", 0, 0.5134, 0.5], ["Y", "2a", 0, 0.6699, 0], ["I", "4c", 0.2446, 0.5015, 0.254], ["I", "4c", 0.2447, 0.166, 0.2462], ["I", "4c", 0.2513, 0.8383, 0.2441]], "relaxed_in": "r²SCAN+rVV10", "starting_structure": "a calculated one, made by putting other elements into a structure from the Materials Project or the Crystallography Open Database and relaxing it with the learned potential PET-OMat"}, "ground_state": {"method": "r²SCAN+rVV10", "program": "dft", "energy_above_hull_meV_per_atom": 2, "magnetic_order": "none"}, "run_times": {"this_property": ["r²SCAN+rVV10 single point with band energies, 6 runs (10 atoms, 3×3×3 k-mesh): from 13 s (bands at 63 k-points) to 40 s (bands at 320 k-points) on 16 vCPUs, summing to 2.3 min.", "BoltzTraP2, band interpolation and Boltzmann transport (10 atoms, 8 bands, 702 irreducible k-points): 36 s on 4 vCPUs (AMD EPYC).", "Together these used 39 vCPU-minutes."]}}